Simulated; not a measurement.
{"formula": "La2Co14B", "space_group": "P4_2/mnm", "property": "relaxed structure and formation energy", "method": {"name": "r²SCAN", "program": "dft", "known_error": "On magnetic metals in our tests, it missed measured formation enthalpies by 0.08 eV per atom and volumes by 2% on average. Its competing phases and elements may have used any of our builds. Put on one zero, their energies agreed within 0.13 meV per atom in nine of ten, but about one magnetic run in fifty ended in another state."}, "notes": ["A learned potential took the relaxation's first steps, and DFT finished it. No distortion of lower symmetry was looked for, except any that an order of spins or orbitals brings, so the crystal may be unstable against one.", "The hull is built from a list of measured and predicted phases of these elements, in the same method. Most of those were relaxed by a learned potential and then loosely by DFT, which in a few left the potential's cell as it was.", "In our tests the cohesive energies of 22 transition metals missed by 0.4 eV per atom on average, and a compound carries its elements' errors in proportion.", "The states at the Fermi level are averaged over about 0.1 eV.", "A label such as La1 counts that element's sites, in the structure's order.", "The formation energy is relative to double hcp La, ferromagnetic fcc Co (lower in r²SCAN than its usual form) and α-rhombohedral B.", "Our list of phases has no other structure of this formula, so none was compared.", "r²SCAN puts the magnetic metals Cr, Fe and Co too low in energy beside many of their compounds, so one that has been made can seem unstable, most of all where that element is among its competing phases. In our tests, the formation energies of CoSb, Co₂P, Zr₂Co, HfCo₂, FeGe, FeSi and Cr₃Si lay about 0.1 to 0.2 eV per atom above measured ones, but those of Pt's alloys with Cr or Fe (CrPt₃, FePt, FePt₃ and Fe₃Pt) lay about as far below.", "r²SCAN can give a metal moments that are too large, or that the real one lacks, and can choose the wrong order."], "values": {"formation_energy_eV_per_atom": -0.047, "energy_above_hull_meV_per_atom": 31, "cohesive_energy_eV_per_atom": 4.77, "band_gap_eV": 0.0, "states_at_fermi_level_per_eV_per_atom": 0.82, "unenhanced_sommerfeld_coefficient_mJ_per_K2_per_mol_of_atoms": 1.92, "density_g_per_cm3": 8.33, "volume_Å3_per_atom": 13.06, "magnetic_order": "ferromagnetic", "kind_of_order_is_decided_in_this_method": true, "net_moment_μB_per_formula_unit": 22.27, "dimensions_of_bonding": 3, "is_polar": false, "nearest_neighbours_Å": {"Co–B": 2.04, "Co–Co": 2.34, "La–B": 2.86, "La–Co": 3.01}, "neighbours": {"La1": "1 B at 2.86 Å, 16 Co at 3.01 to 3.34 Å and 3 La (1 at 3.40 and 2 at 3.66 Å)", "La2": "16 Co at 3.01 to 3.27 Å, 2 B at 3.25 Å and 2 La at 3.66 Å", "Co1": "8 Co (4 at 2.47 and 4 at 2.51 Å) and 4 La (2 at 3.06 and 2 at 3.34 Å)", "Co2": "2 B at 2.04 Å (98° apart), 9 Co at 2.39 to 2.76 Å and 2 La at 3.16 Å", "Co3": "12 Co at 2.54 to 2.76 Å and 2 La at 3.02 and 3.06 Å", "Co4": "9 Co at 2.34 to 2.66 Å and 3 La (1 at 3.27 and 2 at 3.32 Å)", "Co5": "10 Co at 2.34 to 2.60 Å and 2 La at 3.07 and 3.24 Å [icosahedron]", "Co6": "1 B at 2.04 Å, 10 Co at 2.38 to 2.94 Å and 2 La at 3.01 Å", "B": "6 Co at 2.04 Å and 3 La (1 at 2.86 and 2 at 3.25 Å)"}, "lowest_mixture_of_other_formulas": [{"formula": "LaCo13", "space_group": "Fm-3c", "share_of_atoms": 0.7, "formation_energy_eV_per_atom": -0.012, "structure_is_from": "the Materials Project"}, {"formula": "LaCo3", "space_group": "R-3m", "share_of_atoms": 0.153, "formation_energy_eV_per_atom": -0.036, "structure_is_from": "Alexandria"}, {"formula": "LaCo2B2", "space_group": "I4/mmm", "share_of_atoms": 0.147, "formation_energy_eV_per_atom": -0.437, "structure_is_from": "the Materials Project"}], "energy_above_that_mixture_meV_per_atom": 31}, "measured": ["Measured on La2Co14B (phase not stated): saturation moment per atom 1.14 μB (4.2 K).", "Measured on La2Co14B (phase not stated): saturation moment per atom 1.17 μB (powder, 4.2 K)."], "structure": {"cell": {"a": 8.628, "c": 11.929}, "sites": [["La", "4f", 0.1394, 0.1394, 0], ["La", "4g", 0.2658, 0.7342, 0], ["Co", "4c", 0, 0.5, 0], ["Co", "4e", 0, 0, 0.3876], ["Co", "8j", 0.1838, 0.1838, 0.2524], ["Co", "8j", 0.3996, 0.3996, 0.2847], ["Co", "16k", 0.0319, 0.6412, 0.1824], ["Co", "16k", 0.0665, 0.7205, 0.3768], ["B", "4f", 0.3738, 0.3738, 0]], "relaxed_in": "r²SCAN", "before_relaxation": {"source": "a calculated one from the Materials Project", "space_group": "P4_2/mnm", "cell": {"a": 8.611, "c": 11.931}, "sites": [["La", "4f", 0.1404, 0.1404, 0], ["La", "4g", 0.2685, 0.7315, 0], ["Co", "4c", 0, 0.5, 0], ["Co", "4e", 0, 0, 0.386], ["Co", "8j", 0.1834, 0.1834, 0.2521], ["Co", "8j", 0.3993, 0.3993, 0.2855], ["Co", "16k", 0.0327, 0.641, 0.1818], ["Co", "16k", 0.0673, 0.7206, 0.376], ["B", "4f", 0.3746, 0.3746, 0]]}}, "notes_on_the_results": {"notes": ["The relaxed crystal is itself among the listed phases, one from the Materials Project, and the Materials Project or the COD lists a sample in its space group."]}, "run_times": {"relaxation_and_ground_state": ["The learned potential PET-OMat, first guess at the structure, which DFT may not use (68 atoms): 15 s on 4 vCPUs (AMD EPYC).", "r²SCAN single point, 25 runs: from 17 s (68 atoms, 36 k-points, light settings) to 27 min (136 atoms, 18 k-points, spin-polarised, light settings) on 16 vCPUs, summing to 70 min.", "r²SCAN relaxation, 5 runs (68 atoms, spin-polarised): from 70 s (54 k-points, 2 steps) to 19 min (54 k-points, 9 steps) on 16 vCPUs, summing to 44 min.", "r²SCAN single point with band energies (68 atoms, 96 k-points, bands at 39 k-points, spin-polarised): 4.0 min on 16 vCPUs (Intel Xeon).", "Together these used 31 vCPU-hours."]}}